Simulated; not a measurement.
{"formula": "BaLa8CoSi6O26", "space_group": "P1", "property": "refractive index and optical absorption", "method": {"name": "r²SCAN+U by independent particles, moved to HSE06's gap, without excitons, local fields, phonons or spin–orbit coupling", "program": "dft", "known_error": "We have no test on magnets, and in our tests on 54 other crystals with direct gaps over 1.2 eV, it missed the refractive index measured below the gap by 3% on average."}, "notes": ["In a magnet one shift for all transitions is crude, and those within an ion's own shell, which colour many such crystals, are missing. r²SCAN+U misplaces the f levels of La, so the transitions from or to them are unreliable.", "The onsets share the error of HSE06's gap. In our tests on 44 magnetic insulators of 3d metals, HSE06 missed the measured gap, mostly an edge of absorption, by 0.7 eV on average, and was usually too wide.", "Coordinates of k are in the reciprocal axes of the conventional cell.", "The remaining notes are on the crystal's structure and ground state.", "The crystal's structure is within 0.1 Å of space group P3.", "In our tests on oxides, the gap in r²SCAN with a U missed measured ones by 0.5 eV on average, and was about as often too wide as too narrow.", "r²SCAN+U can choose the wrong magnetic order, or give one to a crystal that really has none.", "With a U, an order of the d orbitals can distort a crystal far more than it really does."], "caution": "The crystal's structure or ground state is in some doubt; see the notes after the results.", "values": {"refractive_index_at_long_wavelengths": 1.85, "electronic_permittivity": 3.42, "refractive_index_at_589_nm": 1.87, "refractive_index_at_589_nm_by_polarisation": {"along a": 1.86, "at 13° from b": 1.88, "at 17° from c": 1.88}, "birefringence_at_long_wavelengths": 0.016, "birefringence_at_589_nm": 0.017, "abbe_number": 51, "onset_of_direct_absorption_at_1_per_μm_eV": 6.13, "onset_above_band_gap_eV": 1.0, "onset_of_direct_absorption_at_10_per_μm_eV": 6.72, "direct_absorption_at_589_nm_per_μm": 0, "efficiency_of_an_ideal_solar_cell_0.5_μm_thick_by_direct_absorption_percent": 0.0}, "structure": {"cell": {"a": 7.164, "b": 9.669, "c": 9.671, "alpha": 60.03, "beta": 89.97, "gamma": 89.98}, "sites": [["Ba", "1a", 0, 0, 0], ["La", "1a", 0.0231, 0.3329, 0.3339], ["La", "1a", 0.2604, 0.4219, 0.8938], ["La", "1a", 0.2604, 0.894, 0.6843], ["La", "1a", 0.2607, 0.6846, 0.4229], ["La", "1a", 0.506, 0.9996, 0.0001], ["La", "1a", 0.7581, 0.4366, 0.6529], ["La", "1a", 0.7578, 0.9102, 0.437], ["La", "1a", 0.7588, 0.6532, 0.9095], ["Co", "1a", 0.5265, 0.3363, 0.3303], ["Si", "1a", 0.2756, 0.0722, 0.3], ["Si", "1a", 0.2762, 0.2994, 0.6275], ["Si", "1a", 0.2758, 0.6277, 0.0726], ["Si", "1a", 0.7442, 0.0463, 0.6822], ["Si", "1a", 0.7439, 0.2714, 0.0461], ["Si", "1a", 0.7449, 0.6824, 0.2717], ["O", "1a", 0.0749, 0.0462, 0.3934], ["O", "1a", 0.0753, 0.3929, 0.5604], ["O", "1a", 0.0754, 0.5597, 0.0469], ["O", "1a", 0.1955, 0.6664, 0.6675], ["O", "1a", 0.2687, 0.0044, 0.1769], ["O", "1a", 0.2691, 0.1765, 0.8183], ["O", "1a", 0.2686, 0.8186, 0.0037], ["O", "1a", 0.3194, 0.2101, 0.5264], ["O", "1a", 0.3191, 0.2623, 0.2106], ["O", "1a", 0.3193, 0.5276, 0.2628], ["O", "1a", 0.4224, 0.4396, 0.6027], ["O", "1a", 0.4216, 0.9562, 0.44], ["O", "1a", 0.4232, 0.6018, 0.9586], ["O", "1a", 0.573, 0.3237, 0.9186], ["O", "1a", 0.5734, 0.9185, 0.7573], ["O", "1a", 0.5736, 0.7572, 0.3241], ["O", "1a", 0.7345, 0.6666, 0.6665], ["O", "1a", 0.7358, 0.0774, 0.1485], ["O", "1a", 0.7359, 0.1481, 0.7745], ["O", "1a", 0.7364, 0.7737, 0.0777], ["O", "1a", 0.7369, 0.3562, 0.1551], ["O", "1a", 0.7377, 0.1552, 0.4888], ["O", "1a", 0.7388, 0.4886, 0.3572], ["O", "1a", 0.9315, 0.3314, 0.9325], ["O", "1a", 0.9323, 0.7368, 0.3311], ["O", "1a", 0.9316, 0.9324, 0.7362]], "relaxed_in": "r²SCAN+U (U = 2.3 eV on Co)", "starting_structure": "a calculated one from the Materials Project"}, "ground_state": {"method": "r²SCAN+U", "program": "dft", "energy_above_hull_meV_per_atom": 9, "magnetic_order": "ferromagnetic", "kind_of_order_is_decided_in_this_method": false}, "notes_on_the_results": {"notes": ["Every transition is moved up by 1.10 eV, which makes the least direct gap 5.13 eV, as in HSE06. That is also its band gap.", "The transition across r²SCAN+U's least direct gap, at the zone-boundary point k = (0.5, 0.5, 0), is forbidden or nearly so: its Kane energy 2|p|²/m is under 0.01 eV. The first transition at that point whose mean Kane energy is 1 eV or more lies 1.88 eV higher.", "Direct absorption that is under 1 per μm, but can still matter in a thick piece, begins at the least direct gap of 5.13 eV.", "Some polarisation reaches 1 per μm at 5.82 eV, and at 6.22 eV all of them do, a spread of 0.40 eV. The first polarisation lies at 22° from a and the last at 41° from b, 72° apart. In between, the strongest absorption falls back to 0.68 per μm, at 6.05 eV.", "Up to 12 eV, the mean ε₂, smoothed by 0.1 eV, has a peak of 4.8 at 9.4 eV.", "The remaining notes are on the crystal's structure and ground state.", "The crystal's relaxation began in space group P3 with 42 atoms in the primitive cell, and didn't keep that symmetry.", "The magnetic order is undecided, since the lowest states are too close to rank with confidence. The spins lie 7.2 Å or more apart and hardly couple, so they would be paramagnetic at all but the lowest temperatures."]}, "run_times": {"this_property": ["HSE06 single point with band energies (42 atoms, 12 k-points, bands at 6 k-points, spin-polarised): 4.9 min on 16 vCPUs (AMD EPYC).", "r²SCAN+U single point with independent-particle optics (42 atoms, 72 k-points, 380 bands, k·p interpolation between the k-points, spin-polarised): 7.3 min on 16 vCPUs (AMD EPYC).", "r²SCAN+U single point with independent-particle optics (42 atoms, 72 k-points, 1 k-point for the optics, 178 empty bands, spin-polarised): 15 min on 16 vCPUs (AMD EPYC).", "Together these used 7.2 vCPU-hours."]}}